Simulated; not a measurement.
{"formula": "CH3EuO7S", "space_group": "P4_1", "property": "orbital make-up of the electronic states", "method": {"name": "r²SCAN+rVV10, with Löwdin's projections of the states", "program": "our DFT code", "known_error": "In our tests on 61 crystals, our DFT code and VASP agreed within 0.05 eV on a centre and 1 point on a share nine times in ten, but another choice of orbitals often changes a share by 10 to 60% of itself, and typically moves a centre by 0.1 eV, or by 0.3 for an early metal's d and 0.7 for a metal's p."}, "notes": ["Our DFT code projects the states on free atoms' orbitals, made orthogonal by Löwdin's method, and our own script averages over energy, so counts and shares are approximate.", "A shell's centre is the mean energy of the middle 80% of its filled states, over all its element's atoms, and its marks are the means around their 10% and 90% points. Its count includes its share of the bonds, so a formally empty shell has one too.", "What a shell has below the lowest energy that is counted, as in the 2s bands of N, O and F, is left out, so its count can be short.", "Energies are from the valence-band top, and states are counted down to −12 eV. A shell may have gaps between its marks, so its centre is a mean and needn't be a level. Weight in a distant band can pull a mark far out, and the centre too.", "The shares of the highest filled and the lowest empty state are means over any states that are degenerate with them. Those within 0.3 eV can differ, since a flatter band nearby can outweigh that state.", "The rest of the states lies in shells that aren't named, such as most elements' outer s, or in no orbital, as between the atoms. Most metals' empty p shells aren't projected on, so their neighbours' counts and shares take in part of that weight.", "The d shell of Eu is wide enough to take in part of the neighbours' states, so its weight in the filled states can be too high.", "These states are calculated without spin–orbit coupling, which would split Eu 4f.", "The remaining notes are on the crystal's structure and ground state.", "r²SCAN puts Eu's filled 4f levels too high, which narrows the gap of a compound of divalent Eu or closes it, and its volume can be 5% too small. It also binds trivalent Eu too weakly, by about 0.6 eV for each Eu atom beyond its usual error, in our test against measurement.", "Beside the open 4f shell of trivalent Ce, Eu or Yb, the gap in r²SCAN+rVV10 usually opens at the 4f levels, and was 4 to 8 times too narrow in our tests on five oxides.", "r²SCAN+rVV10 can choose the wrong magnetic order, or give one to a crystal that really has none."], "caution": "The crystal's structure or ground state is in some doubt; see the notes after the results.", "structure": {"cell": {"a": 6.905, "c": 11.47}, "sites": [["Eu", "4a", 0.1213, 0.3785, 0], ["H", "4a", 0.0458, 0.8724, 0.043], ["H", "4a", 0.1789, 0.6074, 0.2224], ["H", "4a", 0.3879, 0.5524, 0.1798], ["C", "4a", 0.1301, 0.8757, 0.9621], ["S", "4a", 0.2251, 0.386, 0.6885], ["O", "4a", 0.037, 0.8223, 0.668], ["O", "4a", 0.0962, 0.385, 0.7905], ["O", "4a", 0.1102, 0.4225, 0.5829], ["O", "4a", 0.1741, 0.7182, 0.9135], ["O", "4a", 0.1986, 0.6798, 0.4229], ["O", "4a", 0.257, 0.5833, 0.1533], ["O", "4a", 0.3748, 0.5403, 0.7019]], "relaxed_in": "r²SCAN+rVV10", "starting_structure": "a measured one from the Crystallography Open Database"}, "values": {"filled_shells": {"Eu 5d": {"electrons_per_atom": 1.1, "centre_eV": -4.05, "lower_mark_eV": -7.7, "upper_mark_eV": -1.0}, "Eu 4f": {"electrons_per_atom": 6.2, "centre_eV": -0.94, "lower_mark_eV": -1.6, "upper_mark_eV": -0.3}, "H 1s": {"electrons_per_atom": 0.5, "centre_eV": -6.18, "lower_mark_eV": -8.9, "upper_mark_eV": -1.1}, "C 2p": {"electrons_per_atom": 1.9, "centre_eV": -5.81, "lower_mark_eV": -8.8, "upper_mark_eV": -3.5}, "S 3p": {"electrons_per_atom": 1.2, "centre_eV": -6.14, "lower_mark_eV": -6.8, "upper_mark_eV": -4.0}, "O 2p": {"electrons_per_atom": 4.8, "centre_eV": -3.0, "lower_mark_eV": -6.9, "upper_mark_eV": -0.5}}, "shares_within_0.3_eV_of_the_valence_band_top_percent": {"O 2p": 73, "Eu 4f": 24, "Eu 5d": 1, "the rest": 1}, "shares_within_0.3_eV_of_the_conduction_band_bottom_percent": {"Eu 4f": 85, "O 2p": 13, "the rest": 1}, "shares_of_the_highest_filled_state_percent": {"O 2p": 74, "Eu 4f": 23, "Eu 5d": 1, "the rest": 1}, "shares_of_the_lowest_empty_state_percent": {"Eu 4f": 91, "O 2p": 7, "the rest": 1}, "other_spins_edge_below_the_valence_band_top_eV": 0.15, "other_spins_edge_above_the_conduction_band_bottom_eV": 3.92, "top_and_bottom_have_opposite_spins": false}, "ground_state": {"method": "r²SCAN+rVV10", "program": "our DFT code", "energy_above_hull_meV_per_atom": 43, "magnetic_order": "ferromagnetic"}, "notes_on_the_results": {"notes": ["The remaining notes are on the crystal's structure and ground state.", "Its Eu has a moment of about 6 μB, which marks it as trivalent, or nearly so. The real trivalent ion has no moment in its ground state, since its orbital moment, which is left out here, cancels its spin. r²SCAN+rVV10 also puts its one empty majority-spin 4f level at or just above the Fermi level, which closes any real gap or makes it far too narrow."]}, "run_times": {"this_property": ["Our DFT code, r²SCAN+rVV10 single point with density of states (52 atoms, 75 k-points, 320-point k-mesh for the density of states, spin-polarised): 14 min on 16 vCPUs (Intel Xeon)."]}}